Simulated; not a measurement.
{"formula": "Li2CdSiO4", "space_group": "Pmn2_1", "property": "Raman spectrum", "method": {"name": "harmonic modes at Γ, from force constants, Born charges and Raman tensors by perturbation theory in r²SCAN, with Placzek's formula for a powder's areas at 532 nm and 300 K, off resonance", "program": "The DFT code, with our own scripts for the modes, their symmetries and their areas", "known_error": "In our tests on 40 insulators, half of 110 measured Raman lines were met within 1.4%, and nine in ten within 7%; the line of largest area was the one that is measured strongest in 8 of 10 crystals (whose spectra we took from memory), and no efficiency was set against a measured one."}, "notes": ["Strongest means of largest area. Widths aren't calculated, and a narrow line may stand taller.", "Only a few kinds of bond are examined in naming a mode's motion, so it may also stretch others.", "Stability away from Γ wasn't calculated.", "The remaining notes are on the crystal's structure and ground state.", "The gap in r²SCAN is typically 20 to 30% too narrow, by our tests."], "structure": {"cell": {"a": 6.505, "b": 5.323, "c": 5.043}, "sites": [["Li", "4b", 0.2495, 0.1703, 0], ["Cd", "2a", 0, 0.3226, 0.4962], ["Si", "2a", 0, 0.6871, 0.0071], ["O", "2a", 0, 0.3854, 0.9329], ["O", "2a", 0, 0.7112, 0.3305], ["O", "4b", 0.2024, 0.8272, 0.8831]], "relaxed_in": "r²SCAN", "starting_structure": "a calculated one from the Materials Cloud three-dimensional crystals database, as copied in the data set Massive Atomic Diversity"}, "values": {"lines_allowed_by_symmetry": 45, "strongest_line_cm-1": 323, "strongest_line_percent_of_area": 27, "strongest_line_efficiency_1e-9_per_cm_per_sr": 45, "total_efficiency_1e-9_per_cm_per_sr": 170, "lines": [{"frequency_cm-1": 79, "symmetry": "A2", "area_percent_of_strongest": 20, "kinetic_energy_and_motion": "Cd 81%"}, {"frequency_cm-1": 89, "symmetry": "A1", "area_percent_of_strongest": 27, "kinetic_energy_and_motion": "Cd 92%"}, {"frequency_cm-1": 103, "symmetry": "B2", "area_percent_of_strongest": "<1", "kinetic_energy_and_motion": "Cd 94%"}, {"frequency_cm-1": 158, "symmetry": "B2", "area_percent_of_strongest": "<1", "kinetic_energy_and_motion": "Cd 42%, O 37%, Si 17%"}, {"frequency_cm-1": 161, "symmetry": "B1", "area_percent_of_strongest": "<1", "kinetic_energy_and_motion": "O 50%, Cd 34%"}, {"frequency_cm-1": 169, "symmetry": "A1", "area_percent_of_strongest": "<1", "kinetic_energy_and_motion": "Cd 41%, O 39%"}, {"frequency_cm-1": 182, "symmetry": "A2", "area_percent_of_strongest": 1, "kinetic_energy_and_motion": "O 82%, Li 17%; turns SiO₄ groups"}, {"frequency_cm-1": 205, "symmetry": "A1", "area_percent_of_strongest": 5, "kinetic_energy_and_motion": "O 53%, Si 33%; shifts SiO₄ groups"}, {"frequency_cm-1": 233, "symmetry": "B2", "area_percent_of_strongest": 3, "kinetic_energy_and_motion": "O 54%, Si 34%; shifts SiO₄ groups"}, {"frequency_cm-1": 258, "symmetry": "A2", "area_percent_of_strongest": 6, "kinetic_energy_and_motion": "O 67%, Si 30%; shifts SiO₄ groups"}, {"frequency_cm-1": 293, "symmetry": "B1", "area_percent_of_strongest": "<1", "kinetic_energy_and_motion": "O 83%, Li 16%; turns SiO₄ groups"}, {"frequency_cm-1": 319, "symmetry": "B2", "area_percent_of_strongest": "<1", "kinetic_energy_and_motion": "O 92%; turns SiO₄ groups"}, {"frequency_cm-1": 323, "symmetry": "A1", "area_percent_of_strongest": 100, "kinetic_energy_and_motion": "O 84%; turns SiO₄ groups"}, {"frequency_cm-1": 325, "symmetry": "A2", "area_percent_of_strongest": 2, "kinetic_energy_and_motion": "O 59%, Li 40%"}, {"frequency_cm-1": 359, "symmetry": "B1", "area_percent_of_strongest": "<1", "kinetic_energy_and_motion": "O 75%, Li 23%"}, {"frequency_cm-1": 383, "symmetry": "A2", "area_percent_of_strongest": 4, "kinetic_energy_and_motion": "O 70%; stretches Cd–O"}, {"frequency_cm-1": 386, "symmetry": "B1", "area_percent_of_strongest": 2, "kinetic_energy_and_motion": "O 83%; turns SiO₄ groups"}, {"frequency_cm-1": 392, "symmetry": "A2", "area_percent_of_strongest": 2, "kinetic_energy_and_motion": "Li 76%, O 21%"}, {"frequency_cm-1": 406, "symmetry": "B1", "area_percent_of_strongest": 2, "kinetic_energy_and_motion": "Li 70%, O 22%"}, {"frequency_cm-1": 410, "symmetry": "A1", "area_percent_of_strongest": 6, "kinetic_energy_and_motion": "Li 85%"}, {"frequency_cm-1": 427, "symmetry": "B2", "area_percent_of_strongest": 7, "kinetic_energy_and_motion": "Li 54%, O 44%"}, {"frequency_cm-1": 428, "symmetry": "B1", "area_percent_of_strongest": 4, "kinetic_energy_and_motion": "Li 78%, O 16%"}, {"frequency_cm-1": 435, "symmetry": "A1", "area_percent_of_strongest": 26, "kinetic_energy_and_motion": "O 71%, Li 27%; bends SiO₄ groups"}, {"frequency_cm-1": 435, "symmetry": "B2", "area_percent_of_strongest": 5, "kinetic_energy_and_motion": "Li 73%, O 25%"}, {"frequency_cm-1": 442, "symmetry": "A2", "area_percent_of_strongest": "<1", "kinetic_energy_and_motion": "Li 60%, O 36%"}, {"frequency_cm-1": 453, "symmetry": "A1", "area_percent_of_strongest": 10, "kinetic_energy_and_motion": "Li 76%, O 22%"}, {"frequency_cm-1": 465, "symmetry": "A2", "area_percent_of_strongest": "<1", "kinetic_energy_and_motion": "Li 74%, O 26%"}, {"frequency_cm-1": 472, "symmetry": "A1", "area_percent_of_strongest": 29, "kinetic_energy_and_motion": "Li 68%, O 30%"}, {"frequency_cm-1": 478, "symmetry": "B1", "area_percent_of_strongest": 2, "kinetic_energy_and_motion": "Li 65%, O 35%"}, {"frequency_cm-1": 483, "symmetry": "B2", "area_percent_of_strongest": 1, "kinetic_energy_and_motion": "Li 80%, O 19%"}, {"frequency_cm-1": 498, "symmetry": "B2", "area_percent_of_strongest": "<1", "kinetic_energy_and_motion": "O 63%, Li 33%; bends SiO₄ groups"}, {"frequency_cm-1": 511, "symmetry": "A1", "area_percent_of_strongest": 1, "kinetic_energy_and_motion": "O 70%, Si 22%; bends SiO₄ groups"}, {"frequency_cm-1": 514, "symmetry": "B1", "area_percent_of_strongest": "<1", "kinetic_energy_and_motion": "O 51%, Li 31%, Si 18%; bends SiO₄ groups"}, {"frequency_cm-1": 519, "symmetry": "B2", "area_percent_of_strongest": "<1", "kinetic_energy_and_motion": "O 59%, Li 22%, Si 19%; bends SiO₄ groups"}, {"frequency_cm-1": 534, "symmetry": "A2", "area_percent_of_strongest": "<1", "kinetic_energy_and_motion": "O 70%, Li 18%; bends SiO₄ groups"}, {"frequency_cm-1": 564, "symmetry": "B2", "area_percent_of_strongest": 5, "kinetic_energy_and_motion": "O 63%, Si 20%, Li 16%; bends SiO₄ groups"}, {"frequency_cm-1": 573, "symmetry": "A1", "area_percent_of_strongest": 30, "kinetic_energy_and_motion": "O 70%, Si 15%; bends SiO₄ groups"}, {"frequency_cm-1": 816, "symmetry": "A1", "area_percent_of_strongest": 44, "kinetic_energy_and_motion": "O 95%; stretches Si–O"}, {"frequency_cm-1": 825, "symmetry": "B2", "area_percent_of_strongest": "<1", "kinetic_energy_and_motion": "O 93%; stretches Si–O"}, {"frequency_cm-1": 864, "symmetry": "A1", "area_percent_of_strongest": 6, "kinetic_energy_and_motion": "O 61%, Si 39%; stretches Si–O antisymmetrically"}, {"frequency_cm-1": 878, "symmetry": "B2", "area_percent_of_strongest": 3, "kinetic_energy_and_motion": "O 58%, Si 41%; stretches Si–O antisymmetrically"}, {"frequency_cm-1": 881, "symmetry": "B1", "area_percent_of_strongest": 3, "kinetic_energy_and_motion": "O 57%, Si 43%; stretches Si–O antisymmetrically"}, {"frequency_cm-1": 893, "symmetry": "A1", "area_percent_of_strongest": 10, "kinetic_energy_and_motion": "O 58%, Si 42%; stretches Si–O antisymmetrically"}, {"frequency_cm-1": 908, "symmetry": "A2", "area_percent_of_strongest": 2, "kinetic_energy_and_motion": "O 55%, Si 45%; stretches Si–O antisymmetrically"}, {"frequency_cm-1": 932, "symmetry": "B2", "area_percent_of_strongest": 2, "kinetic_energy_and_motion": "O 59%, Si 40%; stretches Si–O antisymmetrically"}], "optical_modes_by_where_symmetry_allows_them": {"Raman": "10A2", "Raman and infrared": "13A1 + 9B1 + 13B2"}, "mean_electronic_permittivity": 3.05}, "ground_state": {"method": "r²SCAN", "program": "dft", "energy_above_hull_meV_per_atom": 0, "magnetic_order": "none"}, "notes_on_the_results": {"notes": ["In the vibration at 323 cm⁻¹, with the largest move of an atom taken as 0.1 Å, the first-order changes of length include −0.01 to +0.02 Å for Li–O (1.94 to 2.02 Å long, and changing most at 1.96) and −0.10 to 0.00 Å for Cd–O (2.17 to 2.23 Å long, and changing most at 2.23).", "For the three strongest lines, the sites with at least 15% of the kinetic energy are: O2 (51%), O1 (18%) and O3 (15%) in the A1 line at 323 cm⁻¹; O1 (46%), O3 (30%) and O2 (19%) in the A1 line at 816 cm⁻¹; O3 (41%), O2 (18%) and Si (15%) in the A1 line at 573 cm⁻¹. An element's sites are numbered in the structure's order.", "Polar modes are given at their transverse frequencies, with only the Raman area that is scattered within about 15 cm⁻¹ of those. Their longitudinal and oblique waves scatter at other frequencies, up to 988 cm⁻¹, and are left out of the lines, the total and the shares."]}, "run_times": {"this_property": ["r²SCAN DFPT Γ-point phonons, permittivity and Born charges with their ground state (16 atoms, 72 k-points, further k-points of its own for the field's response): 25 s on 16 vCPUs (AMD EPYC).", "r²SCAN DFPT Raman tensors and χ⁽²⁾ with their ground state (16 atoms, 3×3×3 k-mesh, 100-point k-mesh for the density and further k-points of its own for the field's response): 87 s on 16 vCPUs (Intel Xeon).", "Together these used 30 vCPU-minutes."]}}